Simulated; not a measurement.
{"reaction": "TiCp(OMe)3 → TiCp(OMe)2 + OMe", "what": "Loss of OMe from (cyclopentadienyl)trimethoxotitanium as a radical, in the gas", "ligands": {"Cp": "cyclopentadienyl", "OMe": "methoxo"}, "about": "Each species is calculated as one uncharged molecule in vacuum, in its lowest form found, whatever its form in a real solid, liquid or vapour. Molecules are chosen to fill series, and some have never been made.", "series": ["Loss of OMe from MCp(OMe)3 as a radical, in the gas", "Loss of X from TiCpX3 as a radical, in the gas", "Loss of OMe from Ti(OMe)3Z as a radical, in the gas", "Loss of OMe from Ti(OMe)ₙCp₄₋ₙ as a radical, in the gas"], "method": {"program": "The DFT code, in Gaussian basis sets, with all electrons and scalar relativity (X2C).", "structures": "Shapes, conformers and spins were searched with the learned potential OrbMol-v2. The lowest few of each spin were then relaxed in PBE0-D3(BJ), which also gave the harmonic vibrations. That used x2c-TZVPPall on C and H, and the energies' basis on other atoms.", "energies": "Single points on those structures, each with a search for lower electronic states, in x2c-TZVPPall (quadruple zeta from K on) with added diffuse functions, and with no counterpoise correction. Open shells are unrestricted, and so is a singlet where that lowers it. Each species has the spin that is lowest in ωB97M-V, which is the main method. ωB97M(2) is a double hybrid. Its second-order term can fail badly for a partly filled d shell, above all in the first row.", "CCSD(T)": "On restricted Hartree–Fock orbitals, in x2c-TZVPPall, plus MP2's change on going to x2c-QZVPPall with added diffuse functions. Hf to Hg instead have cc-pwCVTZ-PP and cc-pwCVQZ-PP, with core potentials. The valence is correlated, with any shells just under it, and the rest is frozen. It isn't extrapolated to a complete basis.", "thermal_terms": "An ideal gas at 1 bar, of rigid rotors with PBE0-D3(BJ)'s unscaled harmonic vibrations. The entropy of modes under about 100 cm⁻¹ is damped by Grimme's formula. Only one conformer counts, so entropies and free energies of floppy molecules are rough. All the methods share these terms, and the spin–orbit shift.", "charges_and_bond_orders": "Intrinsic charges and spin populations come from the DFT code's own form of intrinsic atomic orbitals, and bond orders are Wiberg–Mayer indices in similar orbitals.", "spin_orbit_coupling": "Only degenerate radicals' first-order lowering is counted, from their PBE0 orbitals, or for a free atom from the DFT code's built-in PBE atom."}, "check_against_measurements": "This reaction counts as unchecked, as the check had too few cases like it. On 30 measured transition metals' bond enthalpies (nearly all to F, Cl or methyl, and none of them to Zr or Hf), ωB97M-V is off by a mean of 18 kJ/mol (4.8%), and passes the marks that were set beforehand.", "check_of_the_search": "Of 139 random reactions that were searched again, with 2.5 times the effort and other random starts, 0 of 263 species and 2 of 32 saddles came out over 4 kJ/mol lower. The largest fall in a barrier was 41 kJ/mol (13%). The reaction enthalpies moved by a mean of 0.1 kJ/mol (0.04%). That leaves out 1 whose repeat hadn't ended.", "doubts": ["Some of these results are doubtful; see the notes after them."], "products_less_reactants": {"enthalpy_at_298_K_kJ_per_mol": {"ωB97M-V": 325.5, "PBE0-D3(BJ)": 326.1, "r²SCAN-D4": 351.9, "ωB97M(2)": 353.2, "CCSD(T)": 359.8}, "agreement": "The 5 values agree on its sign. They span 34 kJ/mol, or 11% of ωB97M-V's.", "its_parts_kJ_per_mol": {"ωB97M-V electronic energy": 339.9, "spin–orbit shift": -0.8, "PBE0-D3(BJ) zero-point energy": -15.8, "heating to 298 K": 2.2}, "PBE0-D3(BJ)_entropy_at_298_K_J_per_mol_K": 173, "ωB97M-V_Gibbs_energy_at_1_bar_kJ_per_mol": {"298 K": 274, "500 K": 238, "700 K": 202}, "D3(BJ)_dispersion's_part_of_PBE0's_value_kJ_per_mol": 15.3}, "the_broken_bond_in_PBE0-D3(BJ)": {"ligand": "OMe", "distances_Å": {"Ti–O": 1.812}, "bond_order": 0.95, "relaxed_force_constant_N_per_m": 296, "ligand's_intrinsic_charge_e": -0.37, "ligand's_Bader_charge_e": -0.58, "electronic_energy_to_part_the_unrelaxed_fragments_kJ_per_mol": 393, "their_relaxation_afterwards_kJ_per_mol": {"the rest": -48, "the ligand": -4}}, "ceilings_on_the_rate": {"method": "A rough ceiling, as no path was searched: the equilibrium constant, times the rate at which the two products would rejoin if every collision of hard spheres 5 Å across did so, and at most kT/h. A barrier to rejoining, a change of spin or the need to line up makes the real rate lower, perhaps by powers of ten. It's the forward rate alone, in the high-pressure limit, so a small molecule at a reactor's pressure can be far slower, and a surface far faster. The rates aren't checked against measurements, and an error of 10 kJ/mol changes one 8-fold at 300 °C. The methods share their entropies, whose error can be tenfold too, and isn't in the spread.", "200 °C": {"log10_of_the_rate_per_s": {"ωB97M-V": -16.9, "PBE0-D3(BJ)": -17.0, "r²SCAN-D4": -19.8, "ωB97M(2)": -20.0, "CCSD(T)": -20.7}, "spread_across_methods_in_powers_of_ten": 3.8, "in_ωB97M-V": {"set_by": "the products' parting", "ΔH_kJ_per_mol": 324, "log10_of_the_prefactor_of_exp(−ΔH/RT)_per_s": 18.9}}, "300 °C": {"log10_of_the_rate_per_s": {"ωB97M-V": -10.7, "PBE0-D3(BJ)": -10.7, "r²SCAN-D4": -13.1, "ωB97M(2)": -13.2, "CCSD(T)": -13.8}, "spread_across_methods_in_powers_of_ten": 3.1, "in_ωB97M-V": {"set_by": "the products' parting", "ΔH_kJ_per_mol": 323, "log10_of_the_prefactor_of_exp(−ΔH/RT)_per_s": 18.8}}, "400 °C": {"log10_of_the_rate_per_s": {"ωB97M-V": -6.3, "PBE0-D3(BJ)": -6.3, "r²SCAN-D4": -8.3, "ωB97M(2)": -8.4, "CCSD(T)": -8.9}, "spread_across_methods_in_powers_of_ten": 2.7, "in_ωB97M-V": {"set_by": "the products' parting", "ΔH_kJ_per_mol": 323, "log10_of_the_prefactor_of_exp(−ΔH/RT)_per_s": 18.8}}}, "species": [{"species": "TiCp(OMe)3", "name": "(cyclopentadienyl)trimethoxotitanium", "formula": "C8H14O3Ti", "spin": "singlet", "starts_relaxed": {"by the learned potential": 32, "by DFT, until clearly higher": 3}, "in_PBE0-D3(BJ)": {"bonds_to_the_centre": [{"ligand": "Cp", "count": 1, "binds": "by 5 of its 5 possible donor atoms", "distances_Å": {"Ti–C": [2.373, 2.377, 2.378, 2.394, 2.395]}, "sum_of_those_bonds'_orders": 1.08, "ligand's_intrinsic_charge_e": -0.35}, {"ligand": "OMe", "count": 2, "distances_Å": {"Ti–O": 1.797}, "bond_order": 0.99, "relaxed_force_constant_N_per_m": 343, "ligand's_intrinsic_charge_e": -0.34}, {"ligand": "OMe", "count": 1, "distances_Å": {"Ti–O": 1.812}, "bond_order": 0.95, "relaxed_force_constant_N_per_m": 296, "ligand's_intrinsic_charge_e": -0.37}], "angles_degrees": {"Cp–Ti–O": [114, 115], "O–Ti–O": [103, 104, 106]}, "centre's_charge_e": {"intrinsic": 1.43, "Bader": 2.19}, "dipole_moment_D": 1.84, "highest_filled_level_eV": -6.84, "orbital_gap_eV": 6.23, "zero_point_energy_kJ_per_mol": 551.2, "entropy_at_298_K_J_per_mol_K": 526, "strongest_harmonic_infrared_bands_[cm⁻¹,km/mol]": [[828, 175], [1164, 228], [1189, 263], [1200, 642], [2984, 276]], "atoms_Å": "Ti 0.000 0.000 0.000; C -1.685 -0.288 1.652; C -1.813 -1.350 0.737; C -2.171 -0.810 -0.513; C -2.291 0.590 -0.363; C -1.992 0.911 0.969; H -1.383 -0.371 2.685; H -1.613 -2.390 0.940; H -2.302 -1.366 -1.429; H -2.526 1.293 -1.147; H -1.959 1.905 1.388; C -0.161 0.617 -3.009; O 0.304 0.386 -1.728; H 0.024 1.656 -3.305; H -1.239 0.426 -3.092; H 0.353 -0.037 -3.722; C 0.858 2.223 1.946; O 0.867 1.266 0.948; H 0.134 1.983 2.735; H 0.606 3.210 1.541; H 1.848 2.292 2.409; C 1.429 -2.254 1.358; O 1.006 -1.479 0.290; H 2.120 -3.027 1.005; H 1.951 -1.648 2.109; H 0.588 -2.756 1.855"}}, {"species": "TiCp(OMe)2", "name": "(cyclopentadienyl)dimethoxotitanium", "formula": "C7H11O2Ti", "spin": "doublet", "⟨S²⟩_in_ωB97M-V": 0.753, "starts_relaxed": {"by the learned potential": 32, "by DFT, until clearly higher": 2}, "in_PBE0-D3(BJ)": {"bonds_to_the_centre": [{"ligand": "Cp", "count": 1, "binds": "by 5 of its 5 possible donor atoms", "distances_Å": {"Ti–C": [2.344, 2.349, 2.352, 2.38, 2.382]}, "sum_of_those_bonds'_orders": 1.07, "ligand's_intrinsic_charge_e": -0.44}, {"ligand": "OMe", "count": 2, "distances_Å": {"Ti–O": 1.803}, "bond_order": 0.97, "relaxed_force_constant_N_per_m": 359, "ligand's_intrinsic_charge_e": -0.39}], "angles_degrees": {"Cp–Ti–O": [121, 124], "O–Ti–O": [115]}, "centre's_charge_e": {"intrinsic": 1.23, "Bader": 1.82}, "centre's_intrinsic_spin_population": 1.05, "dipole_moment_D": 0.76, "highest_filled_level_eV": -5.21, "orbital_gap_eV": 4.44, "zero_point_energy_kJ_per_mol": 439.8, "entropy_at_298_K_J_per_mol_K": 465, "strongest_harmonic_infrared_bands_[cm⁻¹,km/mol]": [[607, 123], [813, 137], [1207, 754], [1229, 160], [2990, 242]], "atoms_Å": "Ti 0.000 0.000 0.000; C -1.226 -1.324 -1.495; C -1.504 0.026 -1.805; C -2.196 0.584 -0.707; C -2.330 -0.410 0.279; C -1.721 -1.591 -0.200; H -0.688 -2.019 -2.123; H -1.248 0.536 -2.721; H -2.527 1.608 -0.623; H -2.781 -0.281 1.251; H -1.660 -2.533 0.324; C 2.477 -1.539 -1.146; O 1.580 -0.725 -0.481; H 3.015 -2.180 -0.438; H 3.217 -0.938 -1.686; H 1.971 -2.187 -1.873; C -0.405 2.240 2.120; O 0.117 1.285 1.265; H -1.496 2.311 2.027; H 0.020 3.226 1.903; H -0.168 1.994 3.161"}}, {"species": "OMe", "name": "methoxyl radical", "formula": "CH3O", "smiles": "C[O]", "spin": "doublet", "⟨S²⟩_in_ωB97M-V": 0.754}], "notes_on_the_results": {"doubts": ["ωB97M-V's reaction energy is 34 kJ/mol below CCSD(T)'s 374 (both electronic), so the main value is unsure."]}, "run_times": ["search over shapes, conformers and spins, with the learned potential OrbMol-v2, 3 runs (5 to 26 atoms): 16 to 173 s each on 4 vCPUs (AMD EPYC).", "PBE0-D3(BJ) relaxations and vibrations, in the DFT code (26 atoms): 368 s on 16 vCPUs (AMD EPYC).", "single points in four functionals, with PBE0's charges and bond orders, in the DFT code (26 atoms): 86 s on 16 vCPUs (AMD EPYC).", "PBE0-D3(BJ) relaxations and vibrations, in the DFT code (21 atoms): 604 s on 8 vCPUs (AMD EPYC).", "single points in four functionals, with PBE0's charges and bond orders, in the DFT code (21 atoms): 419 s on 8 vCPUs (AMD EPYC).", "PBE0-D3(BJ) relaxations and vibrations, in the DFT code (5 atoms): 26 s on 4 vCPUs (AMD EPYC).", "single points in four functionals, with PBE0's charges and bond orders, in the DFT code (5 atoms): 17 s on 4 vCPUs (AMD EPYC).", "CCSD(T) in a triple-zeta basis, and MP2 in a quadruple-zeta one, in the DFT code, 2 runs (21 to 26 atoms): 46 to 84 s each on one H200.", "CCSD(T) in a triple-zeta basis, and MP2 in a quadruple-zeta one, in the DFT code (5 atoms): 16 s on 4 vCPUs (AMD EPYC).", "PBE0-D3(BJ) single points of the two unrelaxed fragments, in the DFT code (21 atoms): 17 s on 8 vCPUs (AMD EPYC)."]}